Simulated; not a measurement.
{"formula": "FePd4Cu4", "space_group": "I4/mmm", "property": "magnetic ground state among collinear orders", "method": {"name": "r²SCAN", "program": "dft", "known_error": "On metals of V to Ni other than oxides and halides in our tests, it told rightly whether a magnet has a net moment or is an antiferromagnet in 82 of 96, made strong magnets' net moments 14% too large on average, and gave moments to 13 of 22 that have no magnetic order. Its competing phases and elements may have used any of our builds. Put on one zero, their energies agreed within 0.13 meV per atom in nine of ten, but about one magnetic run in fifty ended in another state."}, "notes": ["The moments are spins alone, and a site's is that within a sphere whose radius is about 0.4 of its atom's shortest bond.", "Moments that are too large can reverse the polarisation's sign, as they do in iron.", "r²SCAN puts the magnetic metals Cr, Fe and Co too low in energy beside many of their compounds, so one that has been made can seem unstable, most of all where that element is among its competing phases.", "In our tests r²SCAN made most magnetic metals' net moments too large, a few by over half. A weak moment can be several times too large, and even a large one may not be real."], "caution": "Some of these results are doubtful; see the notes after them.", "structure": {"cell": {"a": 7.835, "c": 3.869}, "sites": [["Fe", "2a", 0, 0, 0], ["Pd", "8i", 0.3196, 0, 0], ["Cu", "8h", 0.3368, 0.3368, 0]], "relaxed_in": "r²SCAN", "starting_structure": "a calculated one from the Alexandria database"}, "values": {"magnetic_order": "ferromagnetic", "kind_of_order_is_decided_in_this_method": true, "net_moment_μB_per_formula_unit": 4.22, "magnetisation_T": 0.41, "site_moments_μB": {"Fe": 3.45, "Pd": 0.16, "Cu": 0.05}, "spin_polarisation_at_fermi_level_percent": -21, "list_of_orders": [{"order": "parallel spins", "energy_meV_per_magnetic_atom": 0}, {"order": "spins opposed in none of the Fe–Fe pairs at 3.87 Å and 1/4 at 5.87 Å", "energy_meV_per_magnetic_atom": 7.0}, {"order": "spins opposed in none of the Fe–Fe pairs at 3.87 Å and all at 5.87 Å", "energy_meV_per_magnetic_atom": 11.6}, {"order": "spins opposed in none of the Fe–Fe pairs at 3.87 Å and half at 5.87 Å", "energy_meV_per_magnetic_atom": 43}, {"order": "spins opposed in all of the Fe–Fe pairs at 3.87 Å and half at 5.87 Å", "energy_meV_per_magnetic_atom": 56}]}, "ground_state": {"method": "r²SCAN", "program": "dft", "energy_above_hull_meV_per_atom": 41}, "notes_on_the_results": {"notes": ["By their coarse meshes of k-points, the list's energies can be several meV off.", "The polarisation is averaged over about 0.1 eV, and is negative since it favours the minority spin.", "This is the lowest state found from six collinear starts. The list's distances and energies, per Fe, are from rougher runs with fewer k-points, on the structure relaxed from parallel spins. With the full k-points, and relaxed only where that promised a gain, the best other state of short period (spins opposed in none of the pairs at 3.87 Å and all at 5.87 Å) lies 13.7 meV per Fe higher. An order that turns over less often, as with two layers up and two down, or unevenly, as with one spin in four, lies closer to parallel spins, at +5.1 meV per Fe with the full k-points, but isn't counted as the best other state. The list leaves out the state without moments, which lies at +2296."]}}